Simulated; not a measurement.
{"formula": "K3AlP2", "space_group": "P-1", "property": "refractive index and optical absorption", "method": {"name": "r²SCAN+rVV10 by independent particles, moved to HSE06's gap, without excitons, local fields, phonons or spin–orbit coupling", "program": "dft", "known_error": "In our tests on 54 crystals with direct gaps over 1.2 eV, it missed the refractive index measured below the gap by 3% on average, while Abbe numbers were about a quarter too high, and absorption near the edge was often only half the measured."}, "notes": ["The onsets share the error of HSE06's gap. In our tests on 150 semiconductors to which it gave 1 to 4 eV, HSE06 missed the measured gap by 0.3 eV on average, and was up to about 1 eV too narrow in ionic ones."], "caution": "Some of these results are doubtful; see the notes after them.", "values": {"refractive_index_at_long_wavelengths": 2.32, "electronic_permittivity": 5.4, "refractive_index_at_589_nm": 2.64, "refractive_index_at_589_nm_by_polarisation": {"at 34° from b": 2.48, "at 33° from a": 2.6, "at 25° from c": 2.83}, "birefringence_at_long_wavelengths": 0.171, "birefringence_at_589_nm": 0.349, "abbe_number": null, "onset_of_direct_absorption_at_1_per_μm_eV": 1.82, "onset_above_band_gap_eV": 0.41, "onset_of_direct_absorption_at_10_per_μm_eV": 2.85, "direct_absorption_at_589_nm_per_μm": 2.6, "efficiency_of_an_ideal_solar_cell_0.5_μm_thick_by_direct_absorption_percent": 20.4}, "structure": {"cell": {"a": 8.789, "b": 11.744, "c": 15.141, "alpha": 72.58, "beta": 73.25, "gamma": 71.86}, "sites": [["K", "2i", 0.0134, 0.3792, 0.0851], ["K", "2i", 0.0092, 0.425, 0.6597], ["K", "2i", 0.0367, 0.0813, 0.2432], ["K", "2i", 0.1552, 0.0842, 0.807], ["K", "2i", 0.1785, 0.9197, 0.4719], ["K", "2i", 0.2809, 0.2485, 0.8818], ["K", "2i", 0.31, 0.7624, 0.1821], ["K", "2i", 0.3222, 0.398, 0.194], ["K", "2i", 0.326, 0.6217, 0.482], ["K", "2i", 0.3371, 0.573, 0.7448], ["K", "2i", 0.4642, 0.9004, 0.6504], ["K", "2i", 0.4796, 0.1075, 0.0874], ["Al", "2i", 0.0927, 0.8574, 0.9912], ["Al", "2i", 0.1399, 0.2669, 0.4462], ["Al", "2i", 0.3434, 0.6114, 0.9904], ["Al", "2i", 0.3491, 0.2213, 0.5748], ["P", "2i", 0.0126, 0.7072, 0.6568], ["P", "2i", 0.0911, 0.6615, 0.1056], ["P", "2i", 0.1363, 0.1286, 0.5918], ["P", "2i", 0.1722, 0.0128, 0.0377], ["P", "2i", 0.2805, 0.7803, 0.8576], ["P", "2i", 0.3422, 0.3688, 0.4307], ["P", "2i", 0.406, 0.4092, 0.9604], ["P", "2i", 0.4954, 0.828, 0.318]], "relaxed_in": "r²SCAN+rVV10", "starting_structure": "a measured one from the Crystallography Open Database"}, "ground_state": {"method": "r²SCAN+rVV10", "program": "dft", "energy_above_hull_meV_per_atom": 0, "magnetic_order": "none"}, "notes_on_the_results": {"notes": ["Every transition is moved up by 0.38 eV, which makes the least direct gap 1.41 eV, as in HSE06. That is also its band gap.", "The transition across r²SCAN+rVV10's least direct gap, at Γ, is forbidden or nearly so: its Kane energy 2|p|²/m is under 0.01 eV. The first transition at that point whose mean Kane energy is 1 eV or more lies 1.81 eV higher.", "Direct absorption that is under 1 per μm, but can still matter in a thick piece, begins at the least direct gap of 1.41 eV.", "Some polarisation reaches 1 per μm at 1.68 eV, and at 1.94 eV all of them do, a spread of 0.26 eV. The first polarisation lies at 4° from a and the last at 30° from c, 81° apart.", "Up to 8 eV, the mean ε₂, smoothed by 0.1 eV, has a peak of 7.9 at 5.0 eV.", "Light of 589 nm lies above the direct gap, so the index there is the real part of a complex one, which we haven't tested and which can change fast with the wavelength. The mean index rises by 0.1900 from 656 to 486 nm, for an Abbe number of 8.6, which doesn't count, since the crystal absorbs at or near those wavelengths.", "Sunlight (AM1.5G) offers 32.5 mA/cm² above the band gap of 1.41 eV, of which a film 500 nm thick on a mirror, with no reflection at its front, absorbs 20.2. With only the radiative loss of a perfect absorber with that gap, a film's efficiency would be 20.4%.", "The remaining notes are on the crystal's structure and ground state.", "An estimate puts this formula's other structure higher. It rests on a stored DFT result in the DFT code's r²SCAN, shifted by a fit to the scale of the DFT code's r²SCAN+rVV10. Only the shift depends on a structure that a learned potential relaxed.", "At its size, the gap in r²SCAN+rVV10 is typically 20 to 40% too narrow, by our tests, and can be under half the real one."]}, "run_times": {"this_property": ["HSE06 single point with band energies (48 atoms, 4 k-points, bands at 6 k-points): 40 s on 32 vCPUs (AMD EPYC).", "r²SCAN+rVV10 single point with independent-particle optics (48 atoms, 18 k-points, 403 bands, k·p interpolation between the k-points): 2.0 min on 16 vCPUs (AMD EPYC).", "r²SCAN+rVV10 single point with independent-particle optics (48 atoms, 18 k-points, 1 k-point for the optics, 74 empty bands): 82 s on 16 vCPUs (AMD EPYC).", "Together these used 75 vCPU-minutes."]}}